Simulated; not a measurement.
{"formula": "MnGa", "space_group": "C2/m", "property": "magnetic ground state among collinear orders", "method": {"name": "r²SCAN", "program": "dft", "known_error": "On metals of V to Ni other than oxides and halides in our tests, it told rightly whether a magnet has a net moment or is an antiferromagnet in 82 of 96, made strong magnets' net moments 14% too large on average, and gave moments to 13 of 22 that have no magnetic order. Its competing phases and elements may have used any of our builds. Put on one zero, their energies agreed within 0.13 meV per atom in nine of ten, but about one magnetic run in fifty ended in another state."}, "notes": ["The moments are spins alone, and a site's is that within a sphere whose radius is about 0.4 of its atom's shortest bond.", "A label such as Mn1 counts that element's sites, in the structure's order.", "Plain r²SCAN's moments in the antiferromagnetic metals that we tested were about right where the measured ones are large, but 1 to 2 μB too high where those are about 2 μB or less. Plain r²SCAN also gives moments, small or large, to many metals that have no magnetic order.", "r²SCAN's large moments on Mn made several metals' volumes over 5% too large in our tests."], "caution": "Some of these results are doubtful; see the notes after them.", "structure": {"cell": {"a": 17.987, "b": 2.82, "c": 4.512, "beta": 90.32}, "sites": [["Mn", "4i", 0.0608, 0, 0.1895], ["Mn", "4i", 0.1848, 0, 0.5709], ["Ga", "4i", 0.3135, 0, 0.9193], ["Ga", "4i", 0.4379, 0, 0.3097]], "relaxed_in": "r²SCAN", "starting_structure": "a calculated one from the Alexandria database"}, "values": {"magnetic_order": "antiferromagnetic", "kind_of_order_is_decided_in_this_method": true, "net_moment_μB_per_formula_unit": 0.0, "site_moments_μB": {"Mn1": [3.41, -3.41], "Mn2": [3.48, -3.48], "Ga1": [0.03, -0.03]}, "list_of_orders": [{"order": "the ground state's order (spins opposed in none of the Mn1–Mn1 pairs at 2.65 Å, none of the Mn2–Mn2 pairs at 2.81 Å and all of the Mn1–Mn1 pairs at 3.64 Å)", "energy_meV_per_magnetic_atom": -48}, {"order": "spins opposed in none of the Mn1–Mn1 pairs at 2.65 Å, all of the Mn2–Mn2 pairs at 2.81 Å and all of the Mn1–Mn1 pairs at 3.64 Å", "energy_meV_per_magnetic_atom": -40}, {"order": "spins opposed in all of the Mn1–Mn1 pairs at 2.65 Å, none of the Mn2–Mn2 pairs at 2.81 Å and none of the Mn1–Mn1 pairs at 3.64 Å", "energy_meV_per_magnetic_atom": -6.8}, {"order": "parallel spins", "energy_meV_per_magnetic_atom": 0}]}, "ground_state": {"method": "r²SCAN", "program": "dft", "energy_above_hull_meV_per_atom": 49}, "notes_on_the_results": {"notes": ["By their coarse meshes of k-points, the list's energies can be several meV off.", "The crystal lies 49 meV per atom above another structure of this formula, one from the Materials Project in space group P4/mmm.", "Spins are parallel out to 2.82 Å, and opposed in all of the Mn1–Mn1 pairs at 3.56 Å and in all of the Mn1–Mn2 pairs at 3.58 Å.", "This is the lowest state found from 26 collinear starts. The list's distances and energies, per Mn, are from rougher runs with fewer k-points, on the structure relaxed from parallel spins. With the two compared states relaxed and with the full k-points, this state lies 61 meV per Mn below parallel spins. The list leaves out further states, from +3.0 up."]}}